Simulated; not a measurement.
{"formula": "ZnAl2GeN4", "space_group": "I-42m", "property": "dielectric response", "method": {"name": "r²SCAN perturbation theory, at 0 K", "program": "dft", "known_error": "In our tests against measurements, in r²SCAN, electronic permittivities of main-group and closed-shell compounds were typically 4% too high (65 crystals), and static ones under 20 were 4% off (85, mostly measured at room temperature)."}, "notes": ["The indices and the reflectance, at normal incidence, hold well below the gap and above the vibrations, and the polarisability is by Clausius and Mossotti's relation. A single permittivity is a mean over directions, and the single index and the reflectance follow from the mean electronic permittivity. The principal indices are listed lowest first, and the birefringence is their spread.", "Tensors have x along a and y in the plane of a and b, and a Born tensor is that of the atom at its site's listed position, with a row for each direction of the field.", "The listed frequencies are harmonic, at Γ and transverse, with each degenerate set given once. Stability away from Γ wasn't calculated.", "The static permittivity is for a cell that keeps its shape, so it leaves out any part from a piezoelectric strain.", "The remaining notes are on the crystal's structure and ground state.", "The gap in r²SCAN is typically 20 to 30% too narrow, by our tests."], "caution": "Some of these results are doubtful; see the notes after them.", "structure": {"cell": {"a": 4.462, "c": 8.725}, "sites": [["Zn", "2a", 0, 0, 0], ["Al", "4d", 0, 0.5, 0.25], ["Ge", "2b", 0, 0, 0.5], ["N", "8i", 0.2334, 0.2334, 0.3693]], "relaxed_in": "r²SCAN", "starting_structure": "a calculated one from the Alexandria database"}, "values": {"static_permittivity": 8.82, "electronic_permittivity": 4.86, "ionic_permittivity": 3.97, "refractive_index": 2.2, "principal_refractive_indices": [2.201, 2.205, 2.205], "birefringence": 0.003, "reflectance_below_the_gap": 0.141, "electronic_polarisability_Å3_per_formula_unit": 11.7, "static_permittivity_tensor": [[8.75, 0, 0], [0, 8.75, 0], [0, 0, 8.96]], "electronic_permittivity_tensor": [[4.86, 0, 0], [0, 4.86, 0], [0, 0, 4.85]], "born_charges_e": [{"site": "Zn", "mean": 1.82, "tensor": [[1.92, 0, 0], [0, 1.92, 0], [0, 0, 1.63]]}, {"site": "Al", "mean": 2.64, "tensor": [[2.58, 0.18, 0], [-0.18, 2.58, 0], [0, 0, 2.76]]}, {"site": "Ge", "mean": 3.1, "tensor": [[3.09, 0, 0], [0, 3.09, 0], [0, 0, 3.11]]}, {"site": "N", "mean": -2.55, "tensor": [[-2.54, -0.11, 0.18], [-0.11, -2.54, 0.18], [0.11, 0.11, -2.57]]}], "infrared_active_frequencies_cm-1": [194, 220, 302, 449, 450, 553, 585, 670, 709, 732], "permittivity_that_each_adds": [0.02, 0.11, 0.0, 0.17, 0.23, 0.74, 0.9, 1.51, 0.01, 0.29], "other_optical_frequencies_cm-1": [364, 606, 665, 718, 747], "highest_polar_longitudinal_frequency_cm-1": 858}, "ground_state": {"method": "r²SCAN", "program": "dft", "energy_above_hull_meV_per_atom": 9, "magnetic_order": "none"}, "notes_on_the_results": {"notes": ["The k-mesh may be coarse for the vibrations. It wasn't refined further, since a small error in their forces would change the static permittivity by under 4%.", "Of the 3.97 that the ions add to the mean permittivity, 1.51 comes from the vibration at 670 cm⁻¹ (kinetic energy 71% N and 27% Al), 0.90 from that at 585 cm⁻¹ (60% N and 39% Al) and 0.74 from that at 553 cm⁻¹ (66% N and 28% Al). The lowest vibration that adds 0.1 or more is at 220 cm⁻¹ (67% Zn and 19% Al), and adds 0.11. The polar vibrations' mean frequency, weighted by what each adds and taken over inverse squares, is 548 cm⁻¹.", "The lowest optical vibration's kinetic energy is 66% Zn and 28% Ge, and the highest one's 100% N."]}, "run_times": {"this_property": ["r²SCAN DFPT Γ-point phonons, permittivity and Born charges with their ground state (8 atoms, 5×5×5 k-mesh, 5×5×5 k-mesh for the density and further k-points of its own for the field's response): 36 s on 4 vCPUs (Intel Xeon Platinum 8375C)."]}}